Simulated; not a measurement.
{"formula": "CaHoCuSe2S", "space_group": "Cmcm", "property": "refractive index and optical absorption", "method": {"name": "r²SCAN by independent particles, moved to HSE06's gap, without excitons, local fields, phonons or spin–orbit coupling", "program": "our DFT code", "known_error": "We have no test with 4f electrons held in the core, and in our tests on 54 other crystals with direct gaps over 1.2 eV, it missed the refractive index measured below the gap by 3% on average."}, "notes": ["The 4f electrons of Ho are held in the core, so every transition from or to them is missing, and the real crystal can absorb light below these onsets.", "The onsets share the error of HSE06's gap. In our tests on 80 compounds of Cu or Ag, HSE06 missed the measured gap by 0.35 eV on average, and was usually too narrow.", "Coordinates of k are in the reciprocal axes of the conventional cell.", "The remaining notes are on the crystal's structure and ground state.", "Ho is calculated as trivalent, with its 4f electrons held in the core, so their moment and levels are left out. Its PAW file is pslibrary's, regenerated with an added f projector that was set by agreement with VASP.", "r²SCAN puts Cu's and Ag's filled d levels too high, so such a compound's gap is typically 0.6 to 1.1 eV too narrow, and can close."], "structure": {"cell": {"a": 3.941, "b": 12.992, "c": 10.235}, "sites": [["Ca", "4c", 0, 0.2578, 0.25], ["Ho", "4a", 0, 0, 0], ["Cu", "4c", 0, 0.5209, 0.25], ["Se", "8f", 0, 0.3552, 0.5706], ["S", "4c", 0, 0.9201, 0.25]], "relaxed_in": "r²SCAN", "starting_structure": "a calculated one from the Open Quantum Materials Database"}, "values": {"refractive_index_at_long_wavelengths": 2.6, "electronic_permittivity": 6.77, "refractive_index_at_589_nm": 2.81, "refractive_index_at_589_nm_by_polarisation": {"along a": 2.84, "along b": 2.8, "along c": 2.79}, "birefringence_at_long_wavelengths": 0.045, "birefringence_at_589_nm": 0.05, "abbe_number": null, "onset_of_direct_absorption_at_1_per_μm_eV": 2.6, "onset_above_band_gap_eV": 0.76, "onset_of_direct_absorption_at_10_per_μm_eV": 3.55, "direct_absorption_at_589_nm_per_μm": 0, "efficiency_of_an_ideal_solar_cell_0.5_μm_thick_by_direct_absorption_percent": 8.8}, "ground_state": {"method": "r²SCAN", "program": "our DFT code", "energy_above_hull_meV_per_atom": 0, "magnetic_order_without_4f_moments": "none"}, "notes_on_the_results": {"notes": ["Every transition is moved up by 0.61 eV, which makes the least direct gap 2.27 eV, as in HSE06. The band gap in HSE06 is 1.84 eV, and without phonons nothing is absorbed between the two.", "The transition across r²SCAN's least direct gap, at the zone-boundary point k = (0, 1, 0), is forbidden or nearly so: its Kane energy 2|p|²/m is under 0.01 eV. The first transition at that point whose mean Kane energy is 1 eV or more lies 1.46 eV higher.", "Direct absorption that is under 1 per μm, but can still matter in a thick piece, begins at the least direct gap of 2.27 eV.", "Some polarisation reaches 1 per μm at 2.47 eV, and at 2.82 eV all of them do, a spread of 0.34 eV. By axis, it is first reached at 2.47 eV along a, 2.60 eV along b and 2.82 eV along c.", "Up to 9 eV, the mean ε₂, smoothed by 0.1 eV, has peaks of 11 at 4.4 eV and 7.8 at 6.2 eV.", "The mean index rises by 0.2089 from 656 to 486 nm, for an Abbe number of 8.7, which doesn't count, since the crystal absorbs at or near those wavelengths.", "Sunlight (AM1.5G) offers 18.4 mA/cm² above the band gap of 1.84 eV, of which a film 500 nm thick on a mirror, with no reflection at its front, absorbs 6.3 by direct transitions. With only the radiative loss of a perfect absorber with that gap, a film's efficiency would be 8.8%. With so indirect a gap a real film also absorbs with a phonon's help, as silicon does, and could be far more efficient."]}, "run_times": {"this_property": ["Our DFT code, HSE06 single point with band energies (12 atoms, 81 k-points, bands at 4 k-points): 6.5 min on 16 vCPUs (Intel Xeon).", "Our DFT code, r²SCAN single point with independent-particle optics (12 atoms, 80 k-points, 40-point k-mesh for the optics, 148 bands, k·p interpolation between the k-points): 1.9 min on 4 vCPUs (Intel Xeon).", "Our DFT code, r²SCAN single point with independent-particle optics (12 atoms, 80 k-points, 1 k-point for the optics, 41 empty bands): 34 s on 4 vCPUs (Intel Xeon).", "Together these used 1.9 vCPU-hours."]}}